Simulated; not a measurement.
{"series": "Ions by the loss of X from Si(O)HX, in the gas", "what_changes": "the ligand X", "about": "These values are gathered from the members' own records, and the series may have further members that aren't given here. A pair of members is compared in the methods that have both. The methods disagree on it if two put it in opposite orders, each by more than any stated margin, and it's otherwise too close to tell if one is within that margin. Signs are counted likewise. A percentage is null where the mean size is within the margin. Agreement between methods doesn't show that they're right.", "quantities": [{"quantity": "the threshold at 0 K of dissociative attachment, with the electron on what is lost, in eV", "methods_and_checks": ["A threshold is the least energy that an electron has to bring for the parts at rest, with no barrier or resonance calculated, and a negative one means that the step gives out energy. Single points in PySCF, in a triple-zeta basis with diffuse functions (quadruple zeta for CCSD(T)), on ωB97X-D3(BJ) structures, with a shared spin–orbit shift and, unless the value is vertical, zero-point energy. A member may never have been made. Each ion has the lowest form that any start reached. Other isomers weren't searched for, and may lie lower. Thresholds of attachment aren't checked against measurements."], "members": [{"member": "e⁻ + Si(O)HMe → Si(O)H + CH3⁻ (X = Me)", "ωB97M-V": 3.57, "PBE0-D3(BJ)": 3.58, "r²SCAN-D4": 3.44, "B2GP-PLYP-D3(BJ)": 3.56, "CCSD(T)": 3.52}, {"member": "e⁻ + Si(O)HBr → Si(O)H + Br⁻ (X = Br)", "ωB97M-V": 0.46, "PBE0-D3(BJ)": 0.46, "r²SCAN-D4": 0.4, "B2GP-PLYP-D3(BJ)": 0.47, "CCSD(T)": 0.45}, {"member": "e⁻ + Si(O)H(OH) → Si(O)H + OH⁻ (X = OH, hydroxo)", "ωB97M-V": 3.71, "PBE0-D3(BJ)": 3.65, "r²SCAN-D4": 3.6, "B2GP-PLYP-D3(BJ)": 3.64, "CCSD(T)": 3.66}], "agreement": {"margin": 0.05, "all methods": {"on_each_member's_sign": {"agree": 3, "disagree": 0}, "on_each_pair's_order": {"agree": 3, "disagree": 0}}, "PBE0-D3(BJ) against ωB97M-V": {"on_each_member's_sign": {"agree": 3, "disagree": 0}, "on_each_pair's_order": {"agree": 3, "disagree": 0}, "mean_difference": -0.0167, "mean_absolute_difference_as_percent_of_the_mean_size": 0.9, "mean_absolute_difference_in_changes_between_members_as_percent_of_their_mean_size": 2.2}, "r²SCAN-D4 against ωB97M-V": {"on_each_member's_sign": {"agree": 3, "disagree": 0}, "on_each_pair's_order": {"agree": 3, "disagree": 0}, "mean_difference": -0.1, "mean_absolute_difference_as_percent_of_the_mean_size": 3.9, "mean_absolute_difference_in_changes_between_members_as_percent_of_their_mean_size": 2.2}, "B2GP-PLYP-D3(BJ) against ωB97M-V": {"on_each_member's_sign": {"agree": 3, "disagree": 0}, "on_each_pair's_order": {"agree": 3, "disagree": 0}, "mean_difference": -0.0233, "mean_absolute_difference_as_percent_of_the_mean_size": 1.2, "mean_absolute_difference_in_changes_between_members_as_percent_of_their_mean_size": 2.5}, "CCSD(T) against ωB97M-V": {"on_each_member's_sign": {"agree": 3, "disagree": 0}, "on_each_pair's_order": {"agree": 3, "disagree": 0}, "mean_difference": -0.0367, "mean_absolute_difference_as_percent_of_the_mean_size": 1.4, "mean_absolute_difference_in_changes_between_members_as_percent_of_their_mean_size": 1.2}}}, {"quantity": "the threshold at 0 K of dissociative ionisation, in eV", "methods_and_checks": ["A threshold is the least energy that an electron has to bring for the parts at rest, with no barrier or resonance calculated, and a negative one means that the step gives out energy. Single points in PySCF, in a triple-zeta basis with diffuse functions (quadruple zeta for CCSD(T)), on ωB97X-D3(BJ) structures, with a shared spin–orbit shift and, unless the value is vertical, zero-point energy. A member may never have been made. Each ion has the lowest form that any start reached. Other isomers weren't searched for, and may lie lower. The check that follows covers only the members that are marked as within it. On 16 measured thresholds of dissociative ionisation (of halomethanes, three hydrides and three carbonyls), ωB97M-V is off by a mean of 0.25 eV (2.1%), which passes the limit of 3% that was set beforehand, as do its trends."], "members": [{"member": "e⁻ + Si(O)HMe → Si(O)H⁺ (rearranged) + CH3 + 2 e⁻ (X = Me)", "note": "Si(O)H⁺ has 1 stretched or broken Si–H bond (2.50 Å) and 1 new O–H contact at a bonding distance (0.96 Å). So this value isn't comparable with an intact ion's.", "ωB97M-V": 9.63, "PBE0-D3(BJ)": 9.88, "r²SCAN-D4": 9.94, "B2GP-PLYP-D3(BJ)": 9.82, "CCSD(T)": 9.85}, {"member": "e⁻ + Si(O)HBr → Si(O)H⁺ (rearranged) + Br + 2 e⁻ (X = Br)", "note": "Si(O)H⁺ has 1 stretched or broken Si–H bond (2.50 Å) and 1 new O–H contact at a bonding distance (0.96 Å). So this value isn't comparable with an intact ion's.", "ωB97M-V": 9.7, "PBE0-D3(BJ)": 10.1, "r²SCAN-D4": 10.36, "B2GP-PLYP-D3(BJ)": 10.01, "CCSD(T)": 9.99}, {"member": "e⁻ + Si(O)H(OH) → Si(O)H⁺ (rearranged) + OH + 2 e⁻ (X = OH, hydroxo)", "note": "Si(O)H⁺ has 1 stretched or broken Si–H bond (2.50 Å) and 1 new O–H contact at a bonding distance (0.96 Å). So this value isn't comparable with an intact ion's.", "ωB97M-V": 11.42, "PBE0-D3(BJ)": 11.61, "r²SCAN-D4": 11.84, "B2GP-PLYP-D3(BJ)": 11.68, "CCSD(T)": 11.71}], "agreement": {"margin": 0.05, "all methods": {"on_each_member's_sign": {"agree": 3, "disagree": 0}, "on_each_pair's_order": {"agree": 3, "disagree": 0}}, "PBE0-D3(BJ) against ωB97M-V": {"on_each_member's_sign": {"agree": 3, "disagree": 0}, "on_each_pair's_order": {"agree": 3, "disagree": 0}, "mean_difference": 0.28, "mean_absolute_difference_as_percent_of_the_mean_size": 2.7, "mean_absolute_difference_in_changes_between_members_as_percent_of_their_mean_size": 11.7}, "r²SCAN-D4 against ωB97M-V": {"on_each_member's_sign": {"agree": 3, "disagree": 0}, "on_each_pair's_order": {"agree": 3, "disagree": 0}, "mean_difference": 0.463, "mean_absolute_difference_as_percent_of_the_mean_size": 4.5, "mean_absolute_difference_in_changes_between_members_as_percent_of_their_mean_size": 19.6}, "B2GP-PLYP-D3(BJ) against ωB97M-V": {"on_each_member's_sign": {"agree": 3, "disagree": 0}, "on_each_pair's_order": {"agree": 3, "disagree": 0}, "mean_difference": 0.253, "mean_absolute_difference_as_percent_of_the_mean_size": 2.5, "mean_absolute_difference_in_changes_between_members_as_percent_of_their_mean_size": 6.7}, "CCSD(T) against ωB97M-V": {"on_each_member's_sign": {"agree": 3, "disagree": 0}, "on_each_pair's_order": {"agree": 3, "disagree": 0}, "mean_difference": 0.267, "mean_absolute_difference_as_percent_of_the_mean_size": 2.6, "mean_absolute_difference_in_changes_between_members_as_percent_of_their_mean_size": 3.9}}}, {"quantity": "the threshold at 0 K of dissociative attachment, with the electron on what remains, in eV", "methods_and_checks": ["A threshold is the least energy that an electron has to bring for the parts at rest, with no barrier or resonance calculated, and a negative one means that the step gives out energy. Single points in PySCF, in a triple-zeta basis with diffuse functions (quadruple zeta for CCSD(T)), on ωB97X-D3(BJ) structures, with a shared spin–orbit shift and, unless the value is vertical, zero-point energy. A member may never have been made. Each ion has the lowest form that any start reached. Other isomers weren't searched for, and may lie lower. Thresholds of attachment aren't checked against measurements."], "members": [{"member": "e⁻ + Si(O)HMe → Si(O)H⁻ + CH3 (X = Me)", "ωB97M-V": 1.59, "PBE0-D3(BJ)": 1.61, "r²SCAN-D4": 1.5, "B2GP-PLYP-D3(BJ)": 1.63, "CCSD(T)": 1.56}, {"member": "e⁻ + Si(O)HBr → Si(O)H⁻ + Br (X = Br)", "ωB97M-V": 1.66, "PBE0-D3(BJ)": 1.83, "r²SCAN-D4": 1.92, "B2GP-PLYP-D3(BJ)": 1.81, "CCSD(T)": 1.7}, {"member": "e⁻ + Si(O)H(OH) → Si(O)H⁻ + OH (X = OH, hydroxo)", "ωB97M-V": 3.39, "PBE0-D3(BJ)": 3.34, "r²SCAN-D4": 3.4, "B2GP-PLYP-D3(BJ)": 3.49, "CCSD(T)": 3.41}], "agreement": {"margin": 0.05, "all methods": {"on_each_member's_sign": {"agree": 3, "disagree": 0}, "on_each_pair's_order": {"agree": 3, "disagree": 0}}, "PBE0-D3(BJ) against ωB97M-V": {"on_each_member's_sign": {"agree": 3, "disagree": 0}, "on_each_pair's_order": {"agree": 3, "disagree": 0}, "mean_difference": 0.0467, "mean_absolute_difference_as_percent_of_the_mean_size": 3.6, "mean_absolute_difference_in_changes_between_members_as_percent_of_their_mean_size": 12.2}, "r²SCAN-D4 against ωB97M-V": {"on_each_member's_sign": {"agree": 3, "disagree": 0}, "on_each_pair's_order": {"agree": 3, "disagree": 0}, "mean_difference": 0.06, "mean_absolute_difference_as_percent_of_the_mean_size": 5.4, "mean_absolute_difference_in_changes_between_members_as_percent_of_their_mean_size": 19.4}, "B2GP-PLYP-D3(BJ) against ωB97M-V": {"on_each_member's_sign": {"agree": 3, "disagree": 0}, "on_each_pair's_order": {"agree": 3, "disagree": 0}, "mean_difference": 0.0967, "mean_absolute_difference_as_percent_of_the_mean_size": 4.4, "mean_absolute_difference_in_changes_between_members_as_percent_of_their_mean_size": 6.1}, "CCSD(T) against ωB97M-V": {"on_each_member's_sign": {"agree": 3, "disagree": 0}, "on_each_pair's_order": {"agree": 3, "disagree": 0}, "mean_difference": 0.01, "mean_absolute_difference_as_percent_of_the_mean_size": 1.4, "mean_absolute_difference_in_changes_between_members_as_percent_of_their_mean_size": 3.9}}}]}